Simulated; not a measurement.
{"formula": "Ca5Ir3O12", "space_group": "P-62m", "property": "phonon-limited electrical resistivity", "method": {"name": "An attempt at harmonic phonons and their coupling to each spin's electrons by linear response in PBEsol, without spin–orbit coupling", "program": "dft", "known_error": "It leaves out magnons and disorder of the spins, and in our tests it gave 0.24 to 0.79 times the measured resistivities of seven magnets that are ordered at 300 K, and Fe's current a polarisation of 21%, against 77% measured in a film (arXiv:2412.20531)."}, "notes": ["It's in PBEsol since the DFT code's linear response in r²SCAN doesn't take magnets.", "The remaining notes are on the crystal's structure and ground state.", "Without a U, r²SCAN can turn an insulating oxide or halide with moments into a metal.", "The magnetic orders were compared without spin–orbit coupling, which is strong on Ir, and can change which is lowest.", "r²SCAN can give a metal moments that are too large, or that the real one lacks, and can choose the wrong order."], "caution": "The crystal's structure or ground state is in some doubt; see the notes after the results.", "structure": {"cell": {"a": 9.393, "c": 3.205}, "sites": [["Ca", "2c", "1/3", "2/3", 0], ["Ca", "3f", 0.285, 0, 0], ["Ir", "3g", 0.6683, 0, 0.5], ["O", "3f", 0.5381, 0, 0], ["O", "3f", 0.8018, 0, 0], ["O", "6k", 0.2058, 0.4452, 0.5]], "relaxed_in": "r²SCAN", "starting_structure": "a calculated one from the Open Quantum Materials Database"}, "values": {"resistivity_300K_microohm_cm": null}, "ground_state": {"method": "r²SCAN", "program": "dft", "energy_above_hull_meV_per_atom": 0, "magnetic_order": "ferrimagnetic", "kind_of_order_is_decided_in_this_method": false}, "notes_on_the_results": {"notes": ["No value is given. PBEsol loses its moments, so the response would be of another state than the ground state's. Either state may be the real one.", "The remaining notes are on the crystal's structure and ground state.", "The magnetic order is undecided, since the lowest states are too close to rank with confidence.", "Spin–orbit coupling takes the ground state's density of states at the Fermi level from 0.15 to 0.20 per eV per atom."]}, "run_times": {"this_property": ["PBEsol single point, 2 runs (20 atoms): 37 s (63 k-points, spin-polarised) and 39 s (432 k-points) on 4 vCPUs (AMD EPYC).", "PBEsol single point (20 atoms, 432 k-points, spin-polarised): 46 s on 16 vCPUs (AMD EPYC).", "PBEsol relaxation (20 atoms, 192 k-points, 6 steps): 17 s on 16 vCPUs (AMD EPYC).", "Together these used 22 vCPU-minutes."]}}